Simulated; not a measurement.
{"formula": "BaMg2Ag", "space_group": "R3m", "property": "magnetic ground state among collinear orders", "method": {"name": "r²SCAN", "program": "dft", "known_error": "On metals with no moment on V to Ni or in an f shell in our tests, it told rightly whether a magnet has a net moment or is an antiferromagnet in 4 of 7, gave moments to 7 of 18 that have no magnetic order, and made weak magnets' moments several times too large. Its competing phases and elements may have used any of our builds. Put on one zero, their energies agreed within 0.13 meV per atom in nine of ten, but about one magnetic run in fifty ended in another state."}, "notes": ["The moments are spins alone, and a site's is that within a sphere whose radius is about 0.4 of its atom's shortest bond."], "caution": "Some of these results are doubtful; see the notes after them.", "structure": {"cell": {"a": 4.938, "c": 17.931}, "sites": [["Ba", "3a", 0, 0, 0], ["Mg", "3a", 0, 0, 0.1955], ["Mg", "3a", 0, 0, 0.4787], ["Ag", "3a", 0, 0, 0.8113]], "relaxed_in": "r²SCAN", "starting_structure": "a calculated one from the Alexandria database"}, "values": {"magnetic_order": "ferromagnetic", "kind_of_order_is_decided_in_this_method": false, "net_moment_μB_per_formula_unit": 0.28, "magnetisation_T": 0.026, "site_moments_μB": {"Ba": 0.04}, "spin_polarisation_at_fermi_level_percent": -12, "list_of_orders": [{"order": "parallel spins", "energy_meV_per_magnetic_atom": 0}, {"order": "no moments", "energy_meV_per_magnetic_atom": 8.8}]}, "ground_state": {"method": "r²SCAN", "program": "dft", "energy_above_hull_meV_per_atom": 66}, "notes_on_the_results": {"notes": ["By their coarse meshes of k-points, the list's energies can be several meV off.", "The polarisation is averaged over about 0.1 eV, and is negative since it favours the minority spin.", "The crystal lies 66 meV per atom above another structure of this formula, one from Alexandria in space group Cmcm.", "The magnetic order is undecided, since no order with opposed spins was tried. The values are for parallel spins. DFT often gives a metal weak moments that the real one lacks, so this one's may not be real.", "This is the lowest state found from two collinear starts. The list's distances and energies, per Ba, are from rougher runs with fewer k-points, on the structure relaxed from parallel spins. With the two compared states relaxed and with the full k-points, the best other state lies 8.9 meV per Ba higher. Most of the moment lies outside the spheres of the atoms that count as magnetic, so these energies aren't couplings between those atoms' spins."]}}